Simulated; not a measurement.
{"formula": "LaHfSbO6", "space_group": "P-31c", "property": "lattice thermal conductivity", "of": {"temperature_K": 300}, "method": {"name": "the phonons' Boltzmann equation with three-phonon, four-phonon and isotope scattering, and wave-like tunnelling between branches, on forces from r²SCAN", "program": "The DFT code, phono3py 4.13 and FourPhonon 1.3, with our own scripts for the force constants", "known_error": "In our test of r²SCAN near 300 K on 44 crystals that are bonded in three dimensions, it lay typically 13% above single crystals' measured values and 50% above polycrystals', and one in ten was off by a factor of 2."}, "notes": ["The crystal is taken as perfectly ordered, and any mixing of its elements on one kind of site, as in a solid solution, would usually lower the conductivity, and greatly if their masses differ widely.", "The conductivity is a mean over directions, for the perfect lattice as it is at 0 K, whether or not that survives to this temperature.", "The force constants were fitted to the forces in 78 randomly displaced supercells, with Born charges found by perturbation theory with r²SCAN.", "The strongest bonds set the cubic forces' share, which says little of a loosely held atom.", "The carriers' medians are weighted by the heat that each mode carries, and that of the free path needn't be the product of the other two. These medians follow whichever modes still carry the heat, so more scattering can raise them.", "Branches are counted from the lowest at each wavevector.", "The phonons' mesh has 405 wavevectors, and a listed mode's share of the heat is that of all its equivalent wavevectors together. The modes nearest Γ also stand for the longer waves that the mesh misses, so their shares, and those of the lowest frequencies, depend on the mesh.", "Tunnelling between branches is in the conductivity, and is left out of the shares of the heat and of the medians.", "Wavevectors q are in the reciprocal axes of the conventional cell.", "The values leave out spin–orbit coupling.", "The remaining notes are on the crystal's structure and ground state.", "The gap in r²SCAN is typically 20 to 30% too narrow, by our tests."], "caution": "Some of these results are doubtful; see the notes after them.", "values": {"conductivity_W_per_m_K": 5.7, "conductivity_by_axis_W_per_m_K": {"a": 6.3, "b": 6.3, "c": 4.5}, "isotopically_pure_conductivity_W_per_m_K": 5.7, "conductivity_in_100_nm_grains_W_per_m_K": 3.9, "conductivity_by_axis_within_one_100_nm_grain_W_per_m_K": {"a": 4.3, "b": 4.3, "c": 3.3}, "frequency_below_which_heat_is_carried_in_100_nm_grains_cm-1": {"50%": 64, "90%": 207}, "percent_of_heat_by_the_lowest_three_branches_in_100_nm_grains": 53, "lattice_thermal_diffusivity_mm2_per_s": 2.6, "isochoric_heat_capacity_MJ_per_m3_K": 2.22, "heat_carriers": {"median_free_path_nm": 29, "median_speed_km_per_s": 2.6, "median_lifetime_ps": 10, "percent_of_heat_capacity_that_carries_half_the_heat": 1.3}, "frequency_below_which_heat_is_carried_cm-1": {"50%": 55, "90%": 155}, "percent_of_heat_by_frequency_cm-1": {"0 to 50": 46, "50 to 100": 36, "100 to 150": 7, "150 to 200": 4, "200 to 250": 1, "250 to 300": 2, "over 300": 4}, "percent_of_heat_by_branch": {"1": 22, "2": 19, "3": 24, "4": 6, "5": 7, "6": 4, "7 to 54": 18}, "modes_that_carry_the_most_heat": [{"branch": 3, "at": "q = (1/9, 0, 0)", "equivalent_wavevectors": 6, "frequency_cm-1": 49, "speed_km_per_s": 6.0, "lifetime_ps": 32, "percent_of_heat": 9.8}, {"branch": 1, "at": "q = (1/9, 0, 1/5)", "equivalent_wavevectors": 12, "frequency_cm-1": 27, "speed_km_per_s": 2.6, "lifetime_ps": 58, "percent_of_heat": 5.3}, {"branch": 3, "at": "q = (1/9, 0, 1/5)", "equivalent_wavevectors": 12, "frequency_cm-1": 57, "speed_km_per_s": 5.4, "lifetime_ps": 12, "percent_of_heat": 4.7}, {"branch": 2, "at": "q = (1/9, 0, 1/5)", "equivalent_wavevectors": 12, "frequency_cm-1": 29, "speed_km_per_s": 3.2, "lifetime_ps": 28, "percent_of_heat": 3.8}, {"branch": 3, "at": "q = (0, 0, 1/5)", "equivalent_wavevectors": 2, "frequency_cm-1": 30, "speed_km_per_s": 4.5, "lifetime_ps": 60, "percent_of_heat": 2.9}, {"branch": 2, "at": "q = (1/9, 0, 0)", "equivalent_wavevectors": 6, "frequency_cm-1": 27, "speed_km_per_s": 3.4, "lifetime_ps": 27, "percent_of_heat": 2.5}, {"branch": 1, "at": "q = (1/9, 0, 0)", "equivalent_wavevectors": 6, "frequency_cm-1": 19, "speed_km_per_s": 2.2, "lifetime_ps": 58, "percent_of_heat": 2.4}, {"branch": 5, "at": "q = (1/9, 1/9, 0)", "equivalent_wavevectors": 6, "frequency_cm-1": 82, "speed_km_per_s": 5.4, "lifetime_ps": 9.0, "percent_of_heat": 1.7}], "heat_capacity_weighted_anharmonic_linewidth_percent_of_frequency": 1.4, "cubic_forces_at_classical_thermal_displacements_percent_of_harmonic": 14, "four_phonon_percent_of_heat_carrying_phonons_scattering": 4, "tunnelling_percent_of_conductivity": 5}, "structure": {"cell": {"a": 5.396, "c": 10.295}, "sites": [["La", "2b", 0, 0, 0], ["Hf", "2c", "1/3", "2/3", 0.25], ["Sb", "2d", "2/3", "1/3", 0.25], ["O", "12i", 0.0134, 0.3751, 0.6424]], "relaxed_in": "r²SCAN", "starting_structure": "a calculated one from the Alexandria database"}, "ground_state": {"method": "r²SCAN", "program": "dft", "energy_above_hull_meV_per_atom": 36, "magnetic_order": "none"}, "notes_on_the_results": {"notes": ["The conductivity would be 4% higher without four-phonon scattering, and 1% lower in the relaxation-time approximation.", "Our own correction for the longest sound waves, which phono3py's mesh samples poorly, gives 13% of the conductivity.", "The grains' walls are taken to scatter every phonon. The conductivity in grains includes 0.30 W/(m K) of tunnelling, which was calculated again with the walls' scattering added to the modes' widths. The values by axis within one grain include tunnelling.", "Tunnelling isn't calculated again for the mean values without four-phonon scattering and with one isotope of each element, but is held at 0.30 W/(m K).", "By the fitted force constants, the lowest optical mode at Γ is 75 cm⁻¹, moving the atoms mostly perpendicular to c, with 49% of its kinetic energy on Hf, 29% on Sb and 22% on O; and the lowest mode of the waves that double the cell, at M, is 18 cm⁻¹, with 48% of its kinetic energy on La, 34% on Hf and 10% on O. Under 40 cm⁻¹ the fit can be off by tens of cm⁻¹, and can hide a weak instability. A mode can be low because its atoms are heavy, so these shares needn't show which atom is held most loosely.", "A separate calculation of its harmonic spectrum, by frozen waves, found no imaginary mode at its own wavevectors."]}, "run_times": {"this_property": ["Drawing of randomly displaced supercells: 2 s on 4 vCPUs (Intel Xeon).", "r²SCAN single point, 76 runs: from 5 s (54 atoms, 2×2×2 k-mesh) to 33 s (90 atoms, 6 k-points) on 16 vCPUs, summing to 16 min.", "r²SCAN single point, 6 runs (54 atoms, 6 k-points): 20 to 35 s each on 4 vCPUs (Intel Xeon), summing to 2.7 min.", "r²SCAN DFPT permittivity and Born charges with their ground state (18 atoms, 48 k-points, further k-points of its own for the field's response): 10 s on 16 vCPUs (AMD EPYC).", "phono3py and FourPhonon, phonon Boltzmann transport with three-phonon scattering and randomly sampled four-phonon processes, after a fit of force constants to given forces (18 atoms, 405 three-phonon q-points): 3.8 min on 16 vCPUs (AMD EPYC).", "Together these used 5.5 vCPU-hours."]}}